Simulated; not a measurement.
{"formula": "La6Fe9Al4As", "space_group": "I4/mcm", "property": "relaxed structure and formation energy", "method": {"name": "r²SCAN", "program": "dft", "known_error": "On magnetic metals in our tests, it missed measured formation enthalpies by 0.08 eV per atom and volumes by 2% on average. Its competing phases and elements may have used any of our builds. Put on one zero, their energies agreed within 0.13 meV per atom in nine of ten, but about one magnetic run in fifty ended in another state."}, "notes": ["A learned potential took the relaxation's first steps, and DFT finished it. No distortion of lower symmetry was looked for, except any that an order of spins or orbitals brings, so the crystal may be unstable against one.", "The hull is built from a list of measured and predicted phases of these elements, in the same method. Most of those were relaxed by a learned potential and then loosely by DFT, which in a few left the potential's cell as it was.", "In our tests the cohesive energies of 22 transition metals missed by 0.4 eV per atom on average, and a compound carries its elements' errors in proportion.", "The states at the Fermi level are averaged over about 0.1 eV.", "A label such as La1 counts that element's sites, in the structure's order.", "Our list of phases has no other structure of this formula, so none was compared.", "The relaxed crystal is itself among the listed phases, one from the Materials Project.", "r²SCAN puts the magnetic metals Cr, Fe and Co too low in energy beside many of their compounds, so one that has been made can seem unstable, most of all where that element is among its competing phases. In our tests, the formation energies of CoSb, Co₂P, Zr₂Co, HfCo₂, FeGe, FeSi and Cr₃Si lay about 0.1 to 0.2 eV per atom above measured ones, but those of Pt's alloys with Cr or Fe (CrPt₃, FePt, FePt₃ and Fe₃Pt) lay about as far below.", "r²SCAN can give a metal moments that are too large, or that the real one lacks, and can choose the wrong order."], "caution": "Some of these results are doubtful; see the notes after them.", "values": {"formation_energy_eV_per_atom": -0.32, "energy_above_hull_meV_per_atom": 53, "cohesive_energy_eV_per_atom": 4.46, "band_gap_eV": 0.0, "states_at_fermi_level_per_eV_per_atom": 0.8, "unenhanced_sommerfeld_coefficient_mJ_per_K2_per_mol_of_atoms": 1.9, "density_g_per_cm3": 6.22, "volume_Å3_per_atom": 20.28, "magnetic_order": "antiferromagnetic", "kind_of_order_is_decided_in_this_method": false, "net_moment_μB_per_formula_unit": 0.0, "dimensions_of_bonding": 3, "is_polar": false, "nearest_neighbours_Å": {"Fe–Fe": 2.44, "Fe–Al": 2.56, "La–Fe": 3.19, "La–As": 3.35}, "neighbours": {"La1": "8 Fe (4 at 3.19 and 4 at 3.29 Å), 4 Al at 3.30 Å, 1 As at 3.41 Å and 4 La at 3.64 Å", "La2": "1 Fe at 3.29 Å, 2 As at 3.35 Å, 6 La at 3.36 to 3.98 Å and 3 Al (2 at 3.38 and 1 at 3.41 Å)", "Fe1": "8 Fe (4 at 2.44 and 4 at 2.45 Å) and 4 Al at 2.63 Å [icosahedron]", "Fe2": "8 Fe at 2.45 to 2.59 Å, 2 Al at 2.68 Å and 2 La at 3.19 Å", "Fe3": "6 Fe at 2.44 to 2.67 Å, 3 Al (1 at 2.56 and 2 at 2.62 Å) and 3 La at 3.29 Å [icosahedron]", "Al": "6 Fe at 2.56 to 2.68 Å, 1 Al at 2.73 Å and 5 La (2 at 3.30, 2 at 3.38 and 1 at 3.41 Å) [icosahedron]", "As": "10 La (8 at 3.35 and 2 at 3.41 Å)"}, "lowest_mixture_of_other_formulas": [{"formula": "Fe", "share_of_atoms": 0.45}, {"formula": "LaAl", "space_group": "Cmcm", "share_of_atoms": 0.35, "formation_energy_eV_per_atom": -0.466, "structure_is_from": "the Materials Project"}, {"formula": "La3Al", "space_group": "P6_3/mmc", "share_of_atoms": 0.1, "formation_energy_eV_per_atom": -0.259, "structure_is_from": "the Materials Project"}, {"formula": "LaAs", "space_group": "Fm-3m", "share_of_atoms": 0.1, "formation_energy_eV_per_atom": -1.838, "structure_is_from": "the Materials Project"}], "energy_above_that_mixture_meV_per_atom": 53}, "structure": {"cell": {"a": 8.199, "c": 24.129}, "sites": [["La", "8f", 0, 0, 0.1087], ["La", "16l", 0.1712, 0.6712, 0.1916], ["Fe", "4d", 0, 0.5, 0], ["Fe", "16k", 0.07, 0.2097, 0], ["Fe", "16l", 0.1763, 0.6763, 0.0553], ["Al", "16l", 0.1177, 0.6177, 0.4068], ["As", "4a", 0, 0, 0.25]], "relaxed_in": "r²SCAN", "before_relaxation": {"source": "a calculated one from the Materials Project", "space_group": "I4/mcm", "cell": {"a": 8.162, "c": 23.808}, "sites": [["La", "8f", 0, 0, 0.1054], ["La", "16l", 0.1668, 0.6668, 0.1892], ["Fe", "4d", 0, 0.5, 0], ["Fe", "16k", 0.0674, 0.211, 0], ["Fe", "16l", 0.1761, 0.6761, 0.0557], ["Al", "16l", 0.1183, 0.6183, 0.4087], ["As", "4a", 0, 0, 0.25]]}}, "notes_on_the_results": {"notes": ["The formation energy is relative to double hcp La, ferromagnetic bcc Fe, fcc Al and black As (not its usual form).", "The magnetic order is undecided, since the lowest states are too close to rank with confidence."]}, "run_times": {"relaxation_and_ground_state": ["The learned potential PET-OMat, first guess at the structure, which DFT may not use (40 atoms): 13 s on 4 vCPUs (AMD EPYC).", "r²SCAN single point, 3 runs (40 atoms, spin-polarised): from 40 s (16 k-points) to 4.5 min (144 k-points) on 4 vCPUs (Intel Xeon 6975P-C), summing to 8.0 min.", "r²SCAN single point, 26 runs: from 17 s (40 atoms, 36 k-points, light settings) to 7.2 min (80 atoms, 72 k-points, spin-polarised) on 16 vCPUs, summing to 27 min.", "r²SCAN relaxation, 3 runs (spin-polarised): from 81 s (40 atoms, 75 k-points, 6 steps) to 3.7 min (80 atoms, 32 k-points, 4 steps) on 16 vCPUs, summing to 7.3 min.", "r²SCAN single point with band energies (80 atoms, 72 k-points, bands at 24 k-points, spin-polarised): 6.5 min on 16 vCPUs (Intel Xeon).", "Together these used 11 vCPU-hours."]}}